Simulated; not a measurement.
{"film": "amorphous In–Ga–Zn oxide (In:Ga:Zn = 3:1:2)", "defect": "one N in place of an O", "series": "N atoms in place of O in amorphous In–Ga–Zn oxide (In:Ga:Zn = 3:1:2), from site to site", "method": "Plane-wave PAW DFT in our DFT code, at the one k-point (¼, ¼, ¼) and at the film's own fixed lattice. r²SCAN found the structures, with the middle of a smooth cutoff at 330 eV in the searches and then at 540 eV. HSE06, DD-PBE0 and HISS are single points at those structures, at 510 eV. DD-PBE0 has 1/ε∞ = 0.26 of exact exchange, by the film's calculated ε∞, and HISS is a double range-separated hybrid. An even number of electrons was relaxed without spin, and then tested for a lower magnetic state in r²SCAN, but not in the hybrids. \"HSE06, relaxed\" is no single point, but has each structure converged again in HSE06. At each charge DFT relaxed starting structures about the site. Where a first round of those gave a form of the wanted sort, with an even number of electrons, a learned potential proposed more. The lowest form of that sort was taken, which needn't be the lowest in the cell. Where hops were searched, it then settled, step by step, into any lower minimum that it reaches with its charge kept, either over less than 0.2 eV or, if that minimum is no hop away, by a way no higher than its lowest hop. The film wasn't annealed about it. At −1 it's the ion N³⁻ at the chosen O's site, or within 2.5 Å of it. At 0 that N has one hole, and at +1 it's bonded to a neighbouring O, wherever the two then lie. A lone N with two holes, or one that is bonded to several O, wasn't searched. A single hole counts as trapped if two atoms have at least 0.45 of its spin in r²SCAN, by Hirshfeld's moments. r²SCAN tends to spread a hole, and to distort the film too little about it. It may find none where a hybrid would, and the hybrids' single points may bind one too weakly. That, or a missed form, would make the correlation energy U too low. A formation energy has the Fermi level at the same method's conduction edge, counts N from ½N₂ and O from ½O₂ at rest, and has Kumagai and Oba's correction for a charge's images. A level (q/q′) is the Fermi level at which those charges' lowest forms tie. Unless they say otherwise, levels are counted from the same method's conduction edge in the perfect cell, with its atoms at rest, so a positive one is in the band. The valence edge is that cell's highest filled level, and a level under it means that the holes would rather be in the band. Two charges' forms may lie at different places, and what is calculated from both then includes the energy of that move. The edges are from a 2×2×2 mesh through Γ. Electrons that spread over more than a quarter of the atoms are the band's, and give no value. Atoms' charges and spins, lengths and harmonic wavenumbers are r²SCAN's, the last with all but the defect's own atoms held. A free energy adds the ideal gases, those atoms' modes and an O₂'s spin states, less the chosen O's three modes for each O of the film that those atoms include or replace, and no other change in the film's vibrations or edges. To see whether the glass itself had relaxed, each of r²SCAN's forms was undone and relaxed, which can miss a gain. A form one hop away wasn't, and may include one. It's the end of a hop that was recorded, and others may end lower. In, Ga and Zn count as bonded to O, F or N within 2.65, 2.35 and 2.5 Å, and to Cl within 0.35 more. Two anions are bonded within 2.1 Å, or 2.3 with Cl. A metal's count of O leaves out an added O₂. Its bond to O is broken or made if it passes that length by 0.15 Å on both sides. Coordinates are in Å from the middle of the defect's anions, or from the O that has most of a lone hole, as are a form's distances to the chosen site and to other forms. The film's change leaves out any atom that is added or taken out, with its bonds.", "film's_making": "The film is modelled by 7 cubic, periodic and stoichiometric cells of 168 atoms, with no surface and no hydrogen of their own. A learned potential cooled each from a melt, at 10 K/ps from 1,900 to 700 K, at no pressure. 1 more of this film's cells was dropped for beginning to crystallise. r²SCAN relaxed the cells to zero pressure, though a cube keeps a shear stress of about 1 GPa, and aged them: it put a vacancy (neutral, and +2) or a proton at each O, or a hydride beside each metal atom, relaxed, undid that and relaxed again, and kept any form that was over 0.04 eV lower with no O–O or metal–metal bond. A wider search can still find lower ones. A sputtered or ALD film isn't made so, and its structure may differ.", "known_errors": "At 30 sites of ten such defects in three compositions, r²SCAN's search was repeated with up to twice the starts and other random shakes. Of their 55 forms, 51 kept their energy within 0.05 eV. The other four differed by 0.3 to 0.5 eV (20 to 35% of r²SCAN's mean gap), two each way, so a search can miss a lower form. In cells four times as large, relaxed again in r²SCAN at the lower cutoff and with no new search, 55 formation energies moved by 0.13 eV, and 39 levels by 0.12 (root mean squares; both about 9% of that gap). Those of charged added O, of two holes and of two trapped electrons moved by up to 0.5. At the same structures, 16 r²SCAN levels differed in VASP by 0.04 eV, and 47 formation energies by 0.08 (root mean squares; 3 and 6% of that gap). From each method's conduction edge, 27 two-electron levels of added O, and of N, F or Cl in an O's place, lay on average 0.60 eV higher in r²SCAN than in the RPA with G₀W₀'s edge, and 0.42 higher in HSE06 (20 and 14% of G₀W₀'s gap). DD-PBE0's and HISS's differed from the RPA's by 2 and 4% of it (root mean squares).", "lab_check": "No energy or level of this defect in an amorphous film was compared with a measurement, so those and their trends with composition are unchecked. In crystals, the enthalpies of making Zn₃N₂, GaN and InN from their metals' oxides and N₂, with O₂ given off, were compared with measured ones, at 298 K and with r²SCAN's harmonic modes. HSE06's were 8% too low (0.39 eV for each N; a root mean square), which misses our bar of 0.2 eV, DD-PBE0's 8%, r²SCAN's 6% and HISS's 3%. HSE06's changes between metals were off by 22% of the measured changes, within our bar of 50%. In crystalline ZnO, the (0/−1) level's depth under the conduction edge was compared with a measured optical threshold. HSE06's was 45% too shallow (0.95 eV), which misses our bar of 0.3 eV, r²SCAN's 72%, DD-PBE0's 30% and HISS's 27%, though a threshold can overstate a level's depth. There HSE06 puts most of the neutral form's hole on N, as is observed. The level's change between oxides is unchecked. HSE06's gap of amorphous InGaZnO₄ is 21% under measured ones, and DD-PBE0's and HISS's are 8 to 9% over.", "cell": {"atoms": "In36 Ga12 Zn24 O96", "side_Å": 13.04, "film's_density_g/cm³": 6.19}, "site": "cell 3, site 82 (In3), an O that was chosen at random, apart from its cell's others", "that_O_in_the_perfect_film": {"its_metals_(and_how_many_O_each_has)": "In at 2.03 Å (5 O), In at 2.05 Å (6 O), In at 2.08 Å (6 O)", "Bader_charge_e": -1.27, "electron's_potential_energy_over_the_mean_at_O_eV": 0.18, "atoms_within_3.5_Å_of_it_xyz": "O 0.00 0.00 0.00; In -0.83 -0.60 1.76; In 1.56 -0.78 -1.08; In -1.16 1.21 -1.23; O -2.35 1.27 0.62; O 0.57 0.23 -2.80; O 0.21 -2.34 -1.92; O -0.23 -2.88 0.96; O 2.64 -1.60 0.66; O 0.19 2.76 -1.53; O 3.04 0.73 -0.91; O -0.83 1.07 3.03; O -2.35 -0.16 -2.43"}, "cell's_gap_eV": {"r²SCAN": 1.14, "HSE06": 2.22, "DD-PBE0": 3.0, "HISS": 3.11, "HSE06, relaxed": 2.29}, "calculated_static_permittivity_in_the_correction": 13.9, "charges": [{"charge": "+1", "starting_structures": "33, of which 1 shared their charge with a band, or had no bond to hold it", "it_is": "N bonded to an O", "bonds": ["O–N at 1.552 Å"], "its_anions": [{"atom": "O", "its_metals_(and_how_many_O_each_has)": "Ga at 1.87 Å (4 O), In at 2.25 Å (6 O), In at 2.40 Å (5 O)", "Bader_charge_e": -0.95}, {"atom": "N", "its_metals_(and_how_many_O_each_has)": "In at 2.11 Å (5 O), In at 2.18 Å (4 O), In at 2.18 Å (4 O)", "Bader_charge_e": -0.85}], "from_the_chosen_site_Å": 1.48, "film's_change": {"furthest_move": "O by 1.01 Å", "move_over_0.5_Å": "1 O", "bonds_broken": "1 In–O"}, "atoms_within_3.5_Å_xyz": "O -0.05 -0.60 -0.49; N 0.05 0.60 0.49; In 2.05 0.53 -0.19; Ga -0.54 -2.22 0.30; In -0.88 2.34 -0.40; O 1.04 1.28 -1.99; In -0.53 0.41 2.58; In -0.49 -0.11 -2.65; O 0.05 -1.88 1.98; O -2.10 1.04 -1.64; O -2.39 -1.98 0.27; O 2.98 -0.45 1.56; O -1.98 2.41 1.46", "its_own_atoms'_wavenumbers_cm⁻¹": [761, 658, 544, 531, 302, 251], "formation_energy_eV": {"r²SCAN": 6.24, "HSE06": 6.33, "DD-PBE0": 6.7, "HISS": 7.01, "HSE06, relaxed": 6.35}, "of_which_the_images'_correction_in_r²SCAN_eV": 0.1, "to_add_for_a_free_energy_eV": {"against": "1 bar of N₂ and 0.2 bar of O₂", "100 °C": -0.04}}, {"charge": "0", "starting_structures": "6, of which 1 shared their charge with a band, or had no bond to hold it", "its_anions": [{"atom": "N", "its_metals_(and_how_many_O_each_has)": "In at 2.08 Å (4 O), In at 2.09 Å (5 O), In at 2.12 Å (4 O)", "Bader_charge_e": -1.08, "spin": 0.83}], "atoms_with_at_least_0.1_of_the_hole's_spin": [{"atom": "N", "its_metals_(and_how_many_O_each_has)": "In at 2.08 Å (4 O), In at 2.09 Å (5 O), In at 2.12 Å (4 O)", "Bader_charge_e": -1.08, "spin": 0.83, "is_the_defect's_own_atom": true}], "from_the_chosen_site_Å": 0.05, "film's_change": {"furthest_move": "O by 0.09 Å"}, "atoms_within_3.5_Å_xyz": "N 0.00 0.00 0.00; In -0.82 -0.55 1.83; In 1.64 -0.71 -1.09; In -1.18 1.29 -1.20; O -2.37 1.37 0.66; O 0.65 0.26 -2.85; O 0.23 -2.27 -1.90; O -0.20 -2.85 0.98; O 2.71 -1.56 0.67; O 0.21 2.81 -1.52; O 3.11 0.80 -0.89; O -2.33 -0.09 -2.44; O -0.82 1.14 3.07; Ga -0.73 -3.29 -0.72", "formation_energy_eV": {"r²SCAN": 4.7, "HSE06": 4.68, "DD-PBE0": 4.68, "HISS": 4.73, "HSE06, relaxed": 4.68}}, {"charge": "−1", "starting_structures": "21", "it_is": "a nitride ion", "its_anions": [{"atom": "N", "its_metals_(and_how_many_O_each_has)": "In at 2.03 Å (4 O), In at 2.04 Å (5 O), In at 2.05 Å (4 O)", "Bader_charge_e": -1.48}], "from_the_chosen_site_Å": 0.26, "film's_change": {"furthest_move": "O by 0.15 Å"}, "atoms_within_3.5_Å_xyz": "N 0.00 0.00 0.00; In -0.91 -0.75 1.65; In 1.40 -0.94 -1.14; In -1.31 0.99 -1.22; O -2.57 1.09 0.64; O 0.49 0.00 -3.00; O -0.01 2.61 -1.70; O 2.57 -1.83 0.60; O 3.02 0.50 -1.08; O 0.05 -2.55 -2.03; O -0.93 0.88 3.03; O -0.33 -3.15 0.88", "its_own_atoms'_wavenumbers_cm⁻¹": [744, 646, 224], "highest_filled_Kohn–Sham_level,_where_it's_over_the_valence_edge_and_lies_at_the_defect,_from_the_conduction_edge_eV": {"r²SCAN": -0.16, "HSE06": -0.92, "DD-PBE0": -1.68, "HISS": -1.62, "HSE06, relaxed": -0.93}, "formation_energy_eV": {"r²SCAN": 4.76, "HSE06": 4.54, "DD-PBE0": 4.22, "HISS": 4.41, "HSE06, relaxed": 4.48}, "of_which_the_images'_correction_in_r²SCAN_eV": 0.12, "to_add_for_a_free_energy_eV": {"against": "1 bar of N₂ and 0.2 bar of O₂"}}], "between_the_charges'_forms_in_r²SCAN_Å": {"+1 and 0": 1.4, "+1 and −1": 1.7, "0 and −1": 0.3}, "levels_from_the_conduction_edge_eV": {"(+1/−1)": {"r²SCAN": -0.74, "HSE06": -0.89, "DD-PBE0": -1.24, "HISS": -1.3, "HSE06, relaxed": -0.93}, "(+1/0)": {"r²SCAN": -1.54, "HSE06": -1.64, "DD-PBE0": -2.01, "HISS": -2.28, "HSE06, relaxed": -1.67}, "(0/−1)": {"r²SCAN": 0.06, "HSE06": -0.14, "DD-PBE0": -0.46, "HISS": -0.32, "HSE06, relaxed": -0.2}}, "those_levels_over_the_valence_edge_eV": {"(+1/−1)": {"r²SCAN": 0.4, "HSE06": 1.33, "DD-PBE0": 1.77, "HISS": 1.81, "HSE06, relaxed": 1.35}, "(+1/0)": {"r²SCAN": -0.4, "HSE06": 0.57, "DD-PBE0": 0.99, "HISS": 0.83, "HSE06, relaxed": 0.62}, "(0/−1)": {"r²SCAN": 1.21, "HSE06": 2.08, "DD-PBE0": 2.54, "HISS": 2.8, "HSE06, relaxed": 2.09}}, "correlation_energy_U,_the_second_electron's_level_less_the_first's_eV": {"r²SCAN": 1.6, "HSE06": 1.51, "DD-PBE0": 1.55, "HISS": 1.97, "HSE06, relaxed": 1.47}, "stablest_of_these_charges_at_the_conduction_edge,_before_any_hop": {"r²SCAN": "0", "HSE06": "−1", "DD-PBE0": "−1", "HISS": "−1", "HSE06, relaxed": "−1"}, "those_methods_agree_on_it": false, "formation_energy_of_this_site's_bare_vacancy,_before_any_settling_elsewhere,_by_charge_eV": {"+2": {"r²SCAN": 4.19, "HSE06": 4.42, "DD-PBE0": 5.13, "HISS": 5.52, "HSE06, relaxed": 4.44}, "0": {"r²SCAN": 3.59, "HSE06": 3.39, "DD-PBE0": 3.43, "HISS": 3.87, "HSE06, relaxed": 3.39}}, "energy_of_filling_it_from_½N₂,_with_electrons_at_the_conduction_edge_eV": {"from charge 0 to −1": {"r²SCAN": 1.17, "HSE06": 1.15, "DD-PBE0": 0.79, "HISS": 0.54, "HSE06, relaxed": 1.09}, "from charge +2 to −1": {"r²SCAN": 0.57, "HSE06": 0.13, "DD-PBE0": -0.91, "HISS": -1.1, "HSE06, relaxed": 0.04}}, "notes": ["At charge −1, in r²SCAN, the highest filled level lies over the conduction edge or within 0.3 eV of it, so in a larger cell the band may take its electrons.", "In r²SCAN the level (+1/0) is under the valence edge, so that charge's holes would rather be in the band."], "note_on_the_runs": "A run of rough relaxations has up to four, with the time of all and the steps of the longest.", "run_times": ["rough r²SCAN relaxations of a search, in our DFT code, 24 runs (168 atoms): 60 to 1,235 s each on 4 vCPUs (AMD EPYC, Intel Xeon).", "relaxations with a learned potential, and not DFT, 2 runs (168 atoms): 6 to 7 s each on one shared H100.", "r²SCAN relaxation and single point, in our DFT code, 4 runs (168 atoms): 260 to 322 s each on 8 vCPUs (AMD EPYC, Intel Xeon).", "single points in HSE06, DD-PBE0, HISS, with the search for lower states, in our DFT code, 3 runs (168 atoms): 44 to 114 s each on one H100.", "HSE06 relaxation and single point, in our DFT code, 3 runs (168 atoms): 26 to 53 s each on one H100.", "r²SCAN force constants by finite differences, in our DFT code, 3 runs (168 atoms): 281 to 1,134 s each on 8 vCPUs (AMD EPYC, Intel Xeon).", "the molecule N₂ in each method, with its modes, in our DFT code (2 atoms): 130 s on 8 vCPUs (AMD EPYC).", "the molecule O₂ in each method, in our DFT code (2 atoms): 46 s on one H200.", "rough r²SCAN relaxations of a search, in our DFT code (168 atoms): 52 s on 8 vCPUs (AMD EPYC).", "single points in HSE06, DD-PBE0, HISS, with the search for lower states, in our DFT code (168 atoms): 52 s on one H200.", "HSE06 relaxation and single point, in our DFT code (168 atoms): 31 s on one H200.", "single points in r²SCAN, HSE06, DD-PBE0, HISS, with the search for lower states, in our DFT code (168 atoms): 130 s on one H200.", "single points in HSE06, with the search for lower states, in our DFT code (168 atoms): 42 s on one H200."]}